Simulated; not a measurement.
{"formula": "C13H18O2S5", "space_group": "C2/c", "property": "effective masses", "method": {"name": "r²SCAN+rVV10 without spin–orbit coupling or phonons, as the bare bands' conductivity masses, averaged over each edge's carriers at 300 K", "program": "The DFT code and BoltzTraP2 26.3.1"}, "notes": ["A carrier's mass is the harmonic mean over directions.", "The distance to the next band is the least at one k-point, among the states within 0.1 eV of the edge.", "A density-of-states mass gives the effective density of states at 300 K, and can lie under the conductivity mass where a band isn't parabolic.", "Values are capped at 50 mₑ. A heavier mass is only rough, and the interpolation's noise can make it far too light.", "Coordinates of k are in the reciprocal axes of the conventional cell.", "The remaining notes are on the crystal's structure and ground state.", "In a crystal of molecules, the gap in r²SCAN+rVV10 was typically 35 to 45% narrower than by G₀W₀ in our tests."], "values": {"electron_mass_mₑ": 5.0, "electron_masses_by_direction_mₑ": {"along b": 3.0, "along c": 3.8, "normal to the bc plane": "over 50"}, "electron_density_of_states_mass_mₑ": 5.2, "effective_density_of_conduction_states_at_300_K_per_cm3": 3e+20, "conduction_bottom_at": "zone-boundary point k = (0.5, 0.5, 0)", "distance_to_the_next_conduction_band_eV": 0.0, "hole_mass_mₑ": 6.3, "hole_masses_by_direction_mₑ": {"along c": 2.6, "along b": 10, "normal to the bc plane": "over 50"}, "hole_density_of_states_mass_mₑ": 5.5, "effective_density_of_valence_states_at_300_K_per_cm3": 3.3e+20, "valence_top_at": "zone-boundary point k = (0.5, 0.5, 0)", "distance_to_the_next_valence_band_eV": 0.02}, "structure": {"cell": {"a": 23.548, "b": 8.858, "c": 7.832, "beta": 95.57}, "sites": [["C", "4e", 0, 0.161, 0.25], ["C", "8f", 0.0262, 0.4458, 0.2195], ["C", "8f", 0.1332, 0.422, 0.7392], ["C", "8f", 0.1489, 0.1709, 0.5903], ["C", "8f", 0.1745, 0.2091, 0.9046], ["C", "8f", 0.1716, 0.2846, 0.727], ["C", "8f", 0.2307, 0.3418, 0.6917], ["H", "8f", 0.1073, 0.1253, 0.6145], ["H", "8f", 0.1333, 0.1599, 0.927], ["H", "8f", 0.1461, 0.22, 0.4621], ["H", "8f", 0.1785, 0.0758, 0.5942], ["H", "8f", 0.1872, 0.2891, 1.0074], ["H", "8f", 0.206, 0.1185, 0.9082], ["H", "8f", 0.2286, 0.3974, 0.5668], ["H", "8f", 0.2472, 0.4218, 0.79], ["H", "8f", 0.2398, 0.2533, 0.3087], ["O", "8f", 0.1497, 0.4585, 0.2992], ["S", "4e", 0, 0.9753, 0.25], ["S", "8f", 0.0547, 0.2694, 0.1825], ["S", "8f", 0.0594, 0.3874, 0.6643]], "relaxed_in": "r²SCAN+rVV10", "starting_structure": "a measured one from the Crystallography Open Database"}, "ground_state": {"method": "r²SCAN+rVV10", "program": "dft", "energy_above_hull_meV_per_atom": 139, "magnetic_order": "none"}, "notes_on_the_results": {"notes": ["Electrons, whose edge lies at the zone-boundary point k = (0.5, 0.5, 0): 3.04 mₑ along b, 3.82 along c and over 120 normal to the bc plane, with a harmonic mean of 5.01. Their density-of-states mass, with all bands and valleys, is 5.23 mₑ. At the edge's own wavevector, the next band lies 0.09 eV higher. Among the states within 0.1 eV of the edge, that vertical distance falls to zero.", "Holes, whose edge lies at the zone-boundary point k = (0.5, 0.5, 0): 2.64 mₑ along c, 10.2 along b and 350 normal to the bc plane, with a harmonic mean of 6.26. Their density-of-states mass, with all bands and valleys, is 5.52 mₑ. At the edge's own wavevector, the next band lies 0.24 eV lower. Among the states within 0.1 eV of the edge, that vertical distance falls to about 0.02 eV.", "The remaining notes are on the crystal's structure and ground state.", "Its volume ends 8% smaller and its cell's c ends 8% shorter than in the measured structure from which it began. The calculation leaves out thermal and zero-point expansion."], "on_the_method": {"known_error": "We have no test on crystals of molecules or on bands as narrow as its electrons' and holes', whose masses depend strongly on the functional, and whose real carriers often hop as small polarons."}}, "run_times": {"this_property": ["r²SCAN+rVV10 single point with band energies, 6 runs (76 atoms, 15 k-points): from 16 s (bands at 2 k-points) to 3.0 min (bands at 320 k-points) on 16 vCPUs (Intel Xeon), summing to 8.3 min.", "BoltzTraP2, band interpolation and Boltzmann transport (76 atoms, 8 bands, 249 irreducible k-points): 4 s on 4 vCPUs (Intel Xeon).", "Together these used 2.2 vCPU-hours."]}}